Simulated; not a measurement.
{"formula": "Nb5In2", "space_group": "C2/m", "property": "electric field gradients and quadrupole couplings", "method": {"name": "r²SCAN", "program": "dft", "known_error": "In our tests on 74 crystals, 83 quadrupole couplings of various elements lay typically 10% from the measured ones, and within 25% four times in five, though small ones can be far off."}, "notes": ["The gradients are for atoms at rest. Vzz is the tensor's principal value of largest size. A coupling is the size of eQVzz/h, for the isotope's tabulated quadrupole moment Q (Stone, IAEA, INDC(NDS)-0833, 2021). A site's number counts its element's sites in the structure's order.", "Spin–orbit coupling is left out, which can move the gradients at and beside In. In our tests it moved some heavy elements' by next to nothing, and Bi's in Bi₂Se₃ by over half."], "caution": "Some of these results are doubtful; see the notes after them.", "structure": {"cell": {"a": 10.082, "b": 3.565, "c": 7.452, "beta": 96.56}, "sites": [["Nb", "2a", 0, 0, 0], ["Nb", "4i", 0.1488, 0, 0.4229], ["Nb", "4i", 0.3022, 0, 0.8665], ["In", "4i", 0.4202, 0, 0.2837]], "relaxed_in": "r²SCAN", "starting_structure": "a calculated one from the Alexandria database"}, "values": {"sites": {"Nb1": {"Vzz_1e21_V_per_m2": 3.33, "asymmetry": 0.38, "isotope": "93Nb", "quadrupole_coupling_size_MHz": 25.7, "highest_NQR_line_MHz": 4.24}, "Nb2": {"Vzz_1e21_V_per_m2": -2.05, "asymmetry": 0.05, "isotope": "93Nb", "quadrupole_coupling_size_MHz": 15.9, "highest_NQR_line_MHz": 2.65}, "Nb3": {"Vzz_1e21_V_per_m2": 4.63, "asymmetry": 0.31, "isotope": "93Nb", "quadrupole_coupling_size_MHz": 35.9, "highest_NQR_line_MHz": 5.93}, "In": {"Vzz_1e21_V_per_m2": -5.86, "asymmetry": 0.33, "Vzz_axis": "at 45° to its shortest bond (to Nb)", "isotope": "115In", "quadrupole_coupling_size_MHz": 109, "highest_NQR_line_MHz": 18.1}}}, "ground_state": {"method": "r²SCAN", "program": "dft", "energy_above_hull_meV_per_atom": 56, "magnetic_order": "none"}, "notes_on_the_results": {"notes": ["By Löwdin's projections, In's p orbital along the axis of Vzz holds 0.87 electrons, and the two across it 0.79 each on average. These counts move charge from anions to cations, so they compare only between sites with like neighbours, and to about 0.03 electron. In our tests an imbalance of under 0.2 electron followed the gradient poorly.", "At Nb1, Nb2 and Nb3, a coarser mesh of k-points may change the gradient by up to a quarter, or by 0.04 × 10²¹ V/m² where it is small."]}, "run_times": {"this_property": ["r²SCAN single point with electric field gradients, 2 runs (7 atoms): 18 s (1,620 k-points) and 27 s (3,072 k-points) on 16 vCPUs (AMD EPYC).", "r²SCAN single point (7 atoms, 750 k-points): 10 s on 16 vCPUs (AMD EPYC).", "Together these used 15 vCPU-minutes."]}}